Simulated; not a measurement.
{"formula": "KBiP2S6", "space_group": "P2_1", "property": "Bader charges", "method": {"name": "r²SCAN, with Bader's analysis of the density", "program": "our DFT code", "known_error": "In our tests on over 100 crystals, our DFT code's and VASP's mean charges of an element differed by 0.01 e in the median, and by about 0.3 e at most, in perchlorates, where our DFT code's match a calculation with all the electrons."}, "notes": ["Sites are numbered by element in the order of the structure's list, and are given only where an element's atoms differ by 0.05 e or more.", "A Bader charge is not an oxidation state: in a salt it's usually smaller, and in an alloy it also counts how the atoms share the space.", "Our own script averages the atoms' charges, and gives any maximum of the density on a bond between two like atoms of a non-metal or metalloid to those atoms.", "The values leave out spin–orbit coupling.", "The remaining notes are on the crystal's structure and ground state.", "Without spin–orbit coupling, the gap in r²SCAN of a compound of Pb, Bi or Po can be far wider than the real one, as it is in PbTe and Bi₂Te₃.", "With spin–orbit coupling a gap in r²SCAN is usually too narrow, so it needn't be nearer the real one than the gap without."], "values": {"mean_charges_e": {"K": 0.85, "Bi": 1.44, "P": 1.37, "S": -0.84}, "charges_of_unlike_sites_e": {"P1": 1.25, "P2": 1.49, "S1": -0.87, "S2": -0.85, "S3": -0.74, "S4": -1.0, "S5": -0.8, "S6": -0.77}, "mean_basin_volumes_Å3": {"K": 21.8, "Bi": 22.4, "P": 11.0, "S": 30.8}}, "structure": {"cell": {"a": 6.689, "b": 7.558, "c": 9.932, "beta": 92.1}, "sites": [["K", "2a", 0.1976, 0, 0.0026], ["Bi", "2a", 0.2929, 0.7396, 0.4847], ["P", "2a", 0.1873, 0.2886, 0.328], ["P", "2a", 0.2982, 0.511, 0.201], ["S", "2a", 0.0738, 0.7029, 0.7523], ["S", "2a", 0.0905, 0.702, 0.2289], ["S", "2a", 0.155, 0.4019, 0.5153], ["S", "2a", 0.3272, 0.4268, 0.0154], ["S", "2a", 0.4071, 0.0998, 0.3288], ["S", "2a", 0.4489, 0.0887, 0.6903]], "relaxed_in": "r²SCAN", "starting_structure": "a measured one from the Crystallography Open Database"}, "ground_state": {"method": "r²SCAN", "program": "our DFT code", "energy_above_hull_meV_per_atom": 0, "magnetic_order": "none"}, "run_times": {"this_property": ["Our DFT code, r²SCAN single point with Bader charges (20 atoms, 80 k-points): 20 s on 16 vCPUs (AMD EPYC)."]}}